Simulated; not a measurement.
{"property": "hyperfine couplings of a paramagnetic defect, as ESR and ENDOR would see them", "host": "α-Al₂O₃", "formula": "Al2O3", "defect": "F on a site of O next to a vacancy of Al", "symbol": "F_O–v_Al", "charge": -1, "spin_S": "1/2", "method": "Every coupling is calculated by DFT, and not measured, in the plane-wave PAW program VASP 6.6.1 (a patched build), with the tensors as in Szász, Hornos, Marsman and Gali (Phys. Rev. B 88, 075202). Each is under its method's name: the screened hybrid HSE06; DD-PBE0, an unscreened hybrid with a share of 1/ε∞ = 0.322 of exact exchange (with ε∞ from r²SCAN in our DFT code); the meta-GGA r²SCAN; or the GGA PBEsol. With less exact exchange a trapped carrier tends to spread further. The cell has 190 sites, on r²SCAN's lattice from our DFT code, with the Γ point alone, a cutoff of 400 eV and the PAW files Al_GW, F and O. The starting structure and the spin came from an earlier search over sites, shapes and spins, in r²SCAN and HSE06 in our DFT code. HSE06 relaxed it at that spin, aiming at forces under 0.05 eV/Å. Each method was then made self-consistent at that one structure and spin, from HSE06's orbitals. The contact term includes VASP's perturbative term for the core's polarisation at F and O, which VASP finds with a GGA's potential in every method. It leaves out the frozen core's polarisation at Al. The calculation is scalar-relativistic, with no spin–orbit coupling, and so has no g shift and no orbital term. It has no vibrations either. Nuclear spins, moments and abundances are from EasySpin's table, after Stone (IAEA INDC(NDS)-0658 and 0650).", "lab_check": "For nuclei other than transition-metal guests' own, the method passed its check against 73 measured couplings of 45 centres: HSE06's median error in a coupling's size was 7%, with 65 within 30%. DD-PBE0's was 7%, r²SCAN's 10% and PBEsol's 19%. HSE06's median error in 16 measured quadrupole couplings' sizes was 8%, and 58 of 71 centres had the point group of their source's model. Signs weren't checked, and many of the measured values were read from abstracts or from others' tables. Another 8 measured centres have no finished calculation.", "known_error": "In tests in HSE06 on a few centres, the largest coupling of the atom with the most spin changed by up to 7% in a cell twice as large (5 centres, in SiC, AlN, Si₃N₄ and HfO₂), by up to 3% with a higher cutoff and finer grids (9 centres), and by under 1% when relaxed further (10). In the first two of those tests, weaker couplings changed by up to 11% and 6%. All of those were at the Γ point. For five more centres in smaller cells of InGaZnO₄, In₂O₃ and ZnO, three of them at a mean-value point, the higher cutoff and finer grids changed none by over 4%. In narrower gaps the spin reaches further, and the errors are larger: for Se⁺ in Si, in PBEsol, 512 sites on a mesh changed the nearest Si's coupling by about 20%, and a weaker one by over a factor of two. Each PAW file was tested on a few small radicals or free ions, against all-electron X2C in PySCF in the same functional, with the coupling's operator by our own code. Each isotope below has VASP's error in a for the worst test with s-like spin, and for the worst with pure p or d spin, whose a comes from polarisation alone, where there was such a test. Those errors are percentages of the all-electron HSE06 value, and a positive one lies on the side away from zero. With p or d spin, much of r²SCAN's and PBEsol's difference from HSE06 in a is this error in the core's treatment, so b and the atoms' spins compare the functionals more fairly. The field gradients weren't tested in that way. Quadrupole couplings of B, Zn, Ga, Ge and In may be somewhat off. Searching 61 defects again, with three times the random moves, found a lower state at 7 of their 183 stable charges (4%).", "definitions": "Couplings are for H = S·A·I, with the state's whole spin S, and include the sign of the isotope's magnetic moment. The isotropic part a is the contact term. The axial part b is half of the dipolar principal value of largest size, so an axial tensor has a + 2b along its axis and a − b across it. At g = 2, 28.0 MHz splits a line by 1 mT. Vzz is the electric field gradient's principal value of largest size, and η is |Vxx − Vyy|/|Vzz|. In the methods other than HSE06, b and Vzz are from the principal values whose axes lie nearest to HSE06's. An atom's spin is the net spin, in electrons, of all the space that is nearer to it than to any other atom, so a vacancy's is shared among its neighbours. The parts by angular momentum are those within its PAW sphere, which misses much of a diffuse orbital and can take in some of a neighbour's. Places are in Å from the defect's middle. They and the axes are in the Cartesian frame of the primitive cell below. A small v is a vacancy.", "notes": ["The quadrupole coupling of Al may be somewhat too small, through its PAW file."], "structure_in_HSE06": {"in_words": "One F lies on a 4-fold site of O, with 3 Al at 1.84 to 2.05 Å. A 6-fold site of Al is empty, 1.95 Å from the F.", "atoms_as_element_x_y_z_spin": ["F 0.46 0.74 -0.44 0.00", "Al -0.50 2.06 -1.28 0.00", "O 0.29 -2.34 -0.45 0.02", "Al 1.97 0.65 -1.75 0.00", "Al 1.90 0.56 1.01 0.00", "O -2.33 -0.62 -0.42 0.80", "O -1.25 -2.06 1.88 0.01", "O -1.22 0.61 1.87 0.01", "O 1.09 -0.73 1.88 0.00", "Al -0.46 -0.73 2.89 0.00", "O 2.64 1.88 -0.41 0.00", "O 0.99 2.01 -2.56 0.00", "O 2.61 -0.60 -0.39 0.00"]}, "spin_on_all_atoms_by_element": {"HSE06": {"Al": -0.01, "F": 0.0, "O": 1.01}, "DD-PBE0": {"Al": -0.01, "F": 0.0, "O": 1.01}, "r²SCAN": {"Al": -0.01, "F": 0.0, "O": 1.01}, "PBEsol": {"Al": 0.0, "F": 0.0, "O": 1.0}}, "isotopes": {"¹⁹F": {"I": "1/2", "γ/2π_MHz/T": 40.078, "natural_abundance_percent": 100.0, "tests_on_radicals": {"with s-like spin": {"all_electron_a_in_HSE06_MHz": 999, "VASP's_error_percent": {"HSE06": -1, "r²SCAN": 7, "PBEsol": 0}}, "with pure p spin": {"all_electron_a_in_HSE06_MHz": 153, "VASP's_error_percent": {"HSE06": 32, "r²SCAN": 205, "PBEsol": 59}}, "VASP's_error_in_b_in_HSE06_percent": 1}}, "¹⁷O": {"I": "5/2", "γ/2π_MHz/T": -5.774, "Q_barn": -0.0256, "natural_abundance_percent": 0.038, "tests_on_radicals": {"with s-like spin": {"all_electron_a_in_HSE06_MHz": -275, "VASP's_error_percent": {"HSE06": 3, "r²SCAN": 15, "PBEsol": 6}}, "with pure p spin": {"all_electron_a_in_HSE06_MHz": -58.8, "VASP's_error_percent": {"HSE06": 5, "r²SCAN": 69, "PBEsol": 19}}, "VASP's_error_in_b_in_HSE06_percent": 2}}, "²⁷Al": {"I": "5/2", "γ/2π_MHz/T": 11.103, "Q_barn": 0.1466, "natural_abundance_percent": 100.0, "tests_on_radicals": {"with s-like spin": {"all_electron_a_in_HSE06_MHz": 640, "VASP's_error_percent": {"HSE06": -1, "r²SCAN": -5, "PBEsol": 0}}, "with pure p spin": {"all_electron_a_in_HSE06_MHz": -118, "VASP's_error_percent": {"HSE06": 4, "r²SCAN": 11, "PBEsol": -4}}, "VASP's_error_in_b_in_HSE06_percent": 0}}}, "about_the_shells": "No symmetry was imposed on the runs. The approximate point group has those of the crystal's operations that keep the nearby atoms within 0.07 Å (0.2 Å in a flexible network, if its bonds match), and the main spins and their couplings within 15%, in HSE06 or on a mesh if one was run. Spins and tensors are averaged over it, since the supercell and its k-point often have less symmetry than the defect. Where they split like nuclei by more than that, the group found is too low. A shell is the nuclei of one element that lie about as far from the defect's middle and whose principal values match within about 5% of the largest, by symmetry or by chance. Its values are their mean, and its place, neighbours and axis are those of one of them. Only the defect's own atoms, those with the most spin and the most strongly coupled are given, and none that lies nearly as close to the defect's image in the next cell. The values are for one frozen structure, whose spin can be gathered on fewer atoms than ESR finds. A real centre that hops or tunnels between like distortions shows their average, and one on another of the host's sites may differ.", "approximate_point_group": "C1", "shells": [{"nucleus": "¹⁹F", "count": 1, "role": "the defect's own", "place_Å": "0.46 0.74 -0.44", "from_the_nearest_atom_with_the_most_spin_Å": 3.1, "neighbours": "3 Al at 1.84 to 2.05 Å", "spin_on_each_atom": {"HSE06": 0.001, "DD-PBE0": 0.001, "r²SCAN": 0.0, "PBEsol": 0.0}, "spin_in_its_sphere_in_HSE06": {"p": 0.001}, "isotropic_a_MHz": {"HSE06": -1.29, "DD-PBE0": -0.35, "r²SCAN": -3.54, "PBEsol": -3.39}, "core's_part_of_a_in_HSE06_MHz": -0.95, "axial_b_MHz": {"HSE06": 3.53, "DD-PBE0": 3.76, "r²SCAN": 2.69, "PBEsol": 1.82}, "principal_values_in_HSE06_MHz": [5.76, -4.89, -4.74], "axis_of_b_in_HSE06": "0.86 0.50 -0.01"}, {"nucleus": "¹⁷O", "count": 1, "role": "the one with the most spin in HSE06", "place_Å": "-2.33 -0.62 -0.42", "neighbours": "3 Al at 1.87 to 1.94 Å", "spin_on_each_atom": {"HSE06": 0.795, "DD-PBE0": 0.832, "r²SCAN": 0.693, "PBEsol": 0.56}, "spin_in_its_sphere_in_HSE06": {"s": 0.012, "p": 0.651}, "isotropic_a_MHz": {"HSE06": -53.1, "DD-PBE0": -59.3, "r²SCAN": -91.9, "PBEsol": -26.9}, "core's_part_of_a_in_HSE06_MHz": 103, "axial_b_MHz": {"HSE06": -123, "DD-PBE0": -128, "r²SCAN": -109, "PBEsol": -86.1}, "principal_values_in_HSE06_MHz": [-300, 70.4, 70.0], "axis_of_b_in_HSE06": "0.99 -0.14 0.00", "quadrupole_coupling_eQVzz/h_MHz": {"HSE06": -13.2, "DD-PBE0": -14.0, "r²SCAN": -11.1, "PBEsol": -8.02}, "η_in_HSE06": 0.22}, {"nucleus": "¹⁷O", "count": 1, "place_Å": "-4.27 0.61 -0.40", "from_the_nearest_atom_with_the_most_spin_Å": 2.3, "neighbours": "4 Al at 1.86 to 2.08 Å", "spin_on_each_atom": {"HSE06": 0.124, "DD-PBE0": 0.113, "r²SCAN": 0.128, "PBEsol": 0.128}, "spin_in_its_sphere_in_HSE06": {"s": 0.005, "p": 0.11}, "isotropic_a_MHz": {"HSE06": -31.8, "DD-PBE0": -34.1, "r²SCAN": -34.5, "PBEsol": -21.5}, "core's_part_of_a_in_HSE06_MHz": 17.8, "axial_b_MHz": {"HSE06": -21.8, "DD-PBE0": -20.0, "r²SCAN": -22.2, "PBEsol": -21.0}, "principal_values_in_HSE06_MHz": [-75.5, -10.1, -9.94], "axis_of_b_in_HSE06": "0.83 -0.55 -0.10", "quadrupole_coupling_eQVzz/h_MHz": {"HSE06": 3.29, "DD-PBE0": 3.2, "r²SCAN": 3.16, "PBEsol": 3.03}, "η_in_HSE06": 0.64}, {"nucleus": "²⁷Al", "count": 1, "place_Å": "-2.86 0.66 -1.76", "from_the_nearest_atom_with_the_most_spin_Å": 1.93, "neighbours": "6 O at 1.83 to 1.99 Å", "spin_on_each_atom": {"HSE06": -0.006, "DD-PBE0": -0.007, "r²SCAN": -0.005, "PBEsol": -0.003}, "spin_in_its_sphere_in_HSE06": {"s": -0.003, "p": -0.004, "d": -0.001}, "isotropic_a_MHz": {"HSE06": -23.6, "DD-PBE0": -24.1, "r²SCAN": -20.4, "PBEsol": -17.0}, "axial_b_MHz": {"HSE06": 1.24, "DD-PBE0": 1.32, "r²SCAN": 1.02, "PBEsol": 0.88}, "principal_values_in_HSE06_MHz": [-24.9, -24.7, -21.1], "axis_of_b_in_HSE06": "-0.46 0.67 -0.57", "quadrupole_coupling_eQVzz/h_MHz": {"HSE06": 3.12, "DD-PBE0": 3.14, "r²SCAN": 3.07, "PBEsol": 3.25}, "η_in_HSE06": 0.5}, {"nucleus": "²⁷Al", "count": 1, "place_Å": "-2.86 -2.19 -1.28", "from_the_nearest_atom_with_the_most_spin_Å": 1.87, "neighbours": "6 O at 1.82 to 2.01 Å", "spin_on_each_atom": {"HSE06": -0.004, "DD-PBE0": -0.004, "r²SCAN": -0.005, "PBEsol": -0.003}, "spin_in_its_sphere_in_HSE06": {"s": -0.002, "p": -0.004}, "isotropic_a_MHz": {"HSE06": -19.8, "DD-PBE0": -20.3, "r²SCAN": -18.9, "PBEsol": -15.5}, "axial_b_MHz": {"HSE06": 1.29, "DD-PBE0": 1.34, "r²SCAN": 1.0, "PBEsol": 0.86}, "principal_values_in_HSE06_MHz": [-21.2, -21.0, -17.2], "axis_of_b_in_HSE06": "0.23 0.87 0.43", "quadrupole_coupling_eQVzz/h_MHz": {"HSE06": -2.23, "DD-PBE0": -2.3, "r²SCAN": -2.02, "PBEsol": -2.06}, "η_in_HSE06": 0.44}, {"nucleus": "²⁷Al", "count": 1, "place_Å": "-2.74 0.63 1.00", "from_the_nearest_atom_with_the_most_spin_Å": 1.94, "neighbours": "6 O at 1.75 to 2.08 Å", "spin_on_each_atom": {"HSE06": -0.006, "DD-PBE0": -0.006, "r²SCAN": -0.006, "PBEsol": -0.004}, "spin_in_its_sphere_in_HSE06": {"s": -0.002, "p": -0.003, "d": -0.001}, "isotropic_a_MHz": {"HSE06": -15.2, "DD-PBE0": -15.4, "r²SCAN": -14.4, "PBEsol": -13.6}, "axial_b_MHz": {"HSE06": 1.27, "DD-PBE0": 1.33, "r²SCAN": 1.02, "PBEsol": 0.87}, "principal_values_in_HSE06_MHz": [-16.5, -16.4, -12.6], "axis_of_b_in_HSE06": "-0.26 0.62 0.74", "quadrupole_coupling_eQVzz/h_MHz": {"HSE06": -6.18, "DD-PBE0": -6.36, "r²SCAN": -5.62, "PBEsol": -5.24}, "η_in_HSE06": 0.43}, {"nucleus": "¹⁷O", "count": 1, "place_Å": "0.29 -2.34 -0.45", "from_the_nearest_atom_with_the_most_spin_Å": 3.13, "neighbours": "3 Al at 1.76 to 1.84 Å", "spin_on_each_atom": {"HSE06": 0.021, "DD-PBE0": 0.013, "r²SCAN": 0.059, "PBEsol": 0.09}, "spin_in_its_sphere_in_HSE06": {"s": 0.001, "p": 0.019}, "isotropic_a_MHz": {"HSE06": -4.4, "DD-PBE0": -3.67, "r²SCAN": -10.4, "PBEsol": -8.36}, "core's_part_of_a_in_HSE06_MHz": 2.95, "axial_b_MHz": {"HSE06": -3.8, "DD-PBE0": -2.63, "r²SCAN": -9.62, "PBEsol": -13.8}, "principal_values_in_HSE06_MHz": [-12.0, -0.63, -0.57], "axis_of_b_in_HSE06": "-0.60 0.79 -0.07", "quadrupole_coupling_eQVzz/h_MHz": {"HSE06": 2.39, "DD-PBE0": 2.55, "r²SCAN": 1.51, "PBEsol": 0.95}, "η_in_HSE06": 0.79}, {"nucleus": "²⁷Al", "count": 1, "place_Å": "-5.22 2.02 -1.25", "from_the_nearest_atom_with_the_most_spin_Å": 4.01, "neighbours": "6 O at 1.85 to 1.97 Å", "spin_on_each_atom": {"HSE06": 0.005, "DD-PBE0": 0.005, "r²SCAN": 0.005, "PBEsol": 0.006}, "spin_in_its_sphere_in_HSE06": {"s": 0.001, "p": 0.003, "d": 0.002}, "isotropic_a_MHz": {"HSE06": 5.03, "DD-PBE0": 5.37, "r²SCAN": 5.05, "PBEsol": 5.57}, "axial_b_MHz": {"HSE06": 1.77, "DD-PBE0": 1.63, "r²SCAN": 1.78, "PBEsol": 1.83}, "principal_values_in_HSE06_MHz": [8.57, 3.3, 3.22], "axis_of_b_in_HSE06": "-0.48 0.74 -0.48", "quadrupole_coupling_eQVzz/h_MHz": {"HSE06": 2.6, "DD-PBE0": 2.59, "r²SCAN": 2.4, "PBEsol": 2.28}, "η_in_HSE06": 0.73}], "agreement_between_methods": {"about": "Each is against HSE06. The overlap is 1 − Σ|s − s′|/Σ(|s| + |s′|) over all atoms, and is 1 where their spins are the same. The counts and the mean are over the shells above that have a principal value of 5 MHz or more in HSE06, and the mean is of the changes' sizes, in the principal value whose axis lies nearest to that of HSE06's largest.", "DD-PBE0": {"overlap_of_the_atoms'_spins": 0.96, "shells_with_the_same_sign_of_a": "8 of 8", "same_strongest_shell": true, "mean_change_in_the_largest_principal_value_percent": 8}, "r²SCAN": {"overlap_of_the_atoms'_spins": 0.9, "shells_with_the_same_sign_of_a": "8 of 8", "same_strongest_shell": true, "mean_change_in_the_largest_principal_value_percent": 31}, "PBEsol": {"overlap_of_the_atoms'_spins": 0.77, "shells_with_the_same_sign_of_a": "8 of 8", "same_strongest_shell": true, "mean_change_in_the_largest_principal_value_percent": 52}}, "host_crystal": {"space_group": "R-3c", "primitive_cell_Å": ["-4.7596 0.0000 0.0000", "2.3798 -4.1219 0.0000", "-2.3798 1.3740 4.3321"], "supercell_matrix": [[-2, -3, -1], [0, 2, -1], [3, 0, -1]], "nearest_image_Å": 12.7}, "run_times": ["a rough start in PBEsol or PBEsol+U, an HSE06 relaxation, and the couplings in HSE06 and then in the three other methods, in VASP (189 atoms): 3,034 s on 16 vCPUs (AMD EPYC)."]}